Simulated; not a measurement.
{"formula": "LaScO3", "space_group": "Pnma", "property": "point defect", "of": {"defect": "interstitial H"}, "method": {"name": "HSE06 supercell at one k-point, with the atoms held where r²SCAN left them after a search in PBEsol, and corrected for its size", "program": "VASP 6.6.1, with our DFT code for the band gap and the permittivities, and pydefect 0.10.1 for the correction", "known_error": "Hydrogen's levels were 0.09 eV from measured ones on average in eight semiconductors, though in wide gaps it came out deep where a shallow state is also seen."}, "notes": ["Charges from +1 to −1 were calculated, in a supercell of 80 atoms whose images lie 11.4 Å apart. There, at one mean-value k-point, away from Γ, VASP relaxed twelve defect structures with PBEsol, and then, with r²SCAN, the best at each charge that the defect held. A relaxation stops, often at its first step in the second functional, once it is predicted to gain under 4 meV more in the first or 8 meV in the second, and that gain is counted. One that runs out of steps may have up to 50 meV left. The size correction (after Kumagai and Oba) uses a static permittivity of 29 to 31 by axis.", "Only its likeliest places were calculated, so a lower one may have been missed. Only the nearest neighbours are listed, so longer bonds may be left out.", "The remaining notes are on the crystal's structure and ground state.", "The gap in r²SCAN is typically 20 to 30% too narrow, by our tests."], "caution": "Some of these results are doubtful; see the notes after them.", "structure": {"cell": {"a": 5.796, "b": 8.097, "c": 5.678}, "sites": [["La", "4c", 0.0438, 0.25, 0.4891], ["Sc", "4a", 0, 0, 0], ["O", "4c", 0.4679, 0.25, 0.598], ["O", "8d", 0.2042, 0.5522, 0.7043]], "relaxed_in": "r²SCAN", "starting_structure": "a measured one from the Crystallography Open Database"}, "values": {"host_band_gap_eV": 5.85, "stable_charges": [1, -1], "transition_levels": [{"charges": "+1/-1", "above_valence_band_eV": 4.06, "below_conduction_band_eV": 1.78}]}, "ground_state": {"method": "r²SCAN", "program": "our DFT code", "energy_above_hull_meV_per_atom": 0, "magnetic_order": "none"}, "notes_on_the_results": {"notes": ["VASP then ran HSE06 on four of the defect's structures and on the perfect cell, with the atoms held. Those are the states that were stable in r²SCAN or might become so, and the hybrid hasn't tested any other charge. The valence-band top is the perfect cell's highest level, moved by r²SCAN's step from its k-point to the true top, and the gap of 5.8 eV is HSE06's by our DFT code.", "As the Fermi level rises through the gap, the defect's charge goes from +1 to −1. (+1/−1) lies 4.06 eV above the valence-band top and 1.78 eV below the conduction-band bottom. It takes more than one electron at once (negative U), and there the charge 0 lies 1.36 eV higher.", "Counting from the valence-band top, the study from r²SCAN's energies, in the same gap, has (+1/−1) at 3.94 eV.", "At a charge of +1, it has 1 O at 0.97 Å. At a charge of −1, it has 2 Sc at 2.08 to 2.26 Å, 3 O at 2.15 to 2.29 Å and 2 La at 2.29 to 2.32 Å.", "Much of the conduction-band bottom lies on La, whose 4f levels r²SCAN misplaces, so the defect's levels are less sure than usual.", "HSE06 often makes so wide a gap too narrow, by a few tenths of an eV or, in the widest, by over 2 eV, so levels may lie further from one edge or both than is given, and one just inside the true gap may be missed."]}, "run_times": {"this_property": ["Our DFT code, r²SCAN single point (20 atoms, 36 k-points): 10 s on 4 vCPUs (AMD EPYC).", "Our DFT code, HSE06 single point with band energies (20 atoms, 24 k-points, bands at 4 k-points): 71 s on 16 vCPUs (AMD EPYC).", "Our DFT code, r²SCAN single point with band energies (20 atoms, 90 k-points, bands at 4 k-points): 12 s on 4 vCPUs (AMD EPYC).", "Our DFT code, r²SCAN DFPT Γ-point phonons, permittivity and Born charges with their ground state (20 atoms, 36 k-points, further k-points of its own for the field's response): 31 s on 16 vCPUs (AMD EPYC).", "pydefect, finite-size charge corrections, 21 runs: 1 to 5 s each on 4 vCPUs, summing to 55 s.", "Its runs, timed or not, include those on the perfect crystal, and the semilocal search for the defect's structures."]}}